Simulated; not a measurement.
{"material": "amorphous La₀.₆Y₀.₄O₁.₅ on 4H-SiC", "family": "amorphous insulators on GaN and silicon carbide", "design": {"channel": "4H-SiC", "host": "La", "guest": "Y", "share": 0.4, "nitrogen": 0}, "what": "one periodic stack of amorphous La₀.₆Y₀.₄O₁.₅ and 4H-SiC(0001), with two interfaces", "formula": "La20Y14C120H24O63Si120", "method": "Quenched from the melt with the learned potential PET-MAD, and partly relaxed in r²SCAN with the channel's inner planes held. The barriers use this stack's line-up, HSE06 edges for the channel, and dielectric-dependent PBE0 edges for the vibrating glass. The channel is two mirrored halves, whose backs are capped with hydrogen and face each other across a gap.", "check_against_measurements": {"summary": "Barriers for holes were compared with 18 photoemission values from three groups, mostly of simple oxides on GaN. A change of insulator within one group's values was 0.63 eV off, against 1.03 eV for predicting no change, but among the metal oxides alone it was hardly better than predicting no change. Barriers for electrons failed the same check (1.6 eV off, no better than no change), and oxynitrides, the interface's own dipole and the other properties are unchecked.", "properties": {"barrier for holes": {"bar": "missed, with an error in a change of 0.63 eV, where 0.5 was allowed and predicting no change gives 1.03", "least_change_taken_as_resolved": "0.65 eV"}}, "failed": {"barrier for electrons": "an error in a change of 1.63 eV, against a bar of 0.50 and 1.60 for predicting no change"}}, "known_limit": "Against 12 measured cases on GaN and SiC, ten of this method's conduction edges were within about 0.8 eV, as often high as low. MgO's was about 3 eV too low, and that of an oxide of Al and Ti 1.5 eV too high. So a change in the barrier for electrons between insulators was no better than predicting none.", "caveats": ["By our own rule, a cell is partly crystallised if its cations' strongest Bragg peak is over half a perfect crystal's. Glassy ones have 0.15 to 0.4 of it, and some lie between.", "The hybrid's gaps of these glasses can miss those of real films by about 2 eV either way. Silica's is 9.9 eV against a measured 8.9 (Afanas'ev and Stesmans, 2000), and MgO's barriers on GaN are 2.3 eV for holes and 0.1 for electrons, against a measured 1.2 and 2.8 (Supardan and colleagues, 2019)."], "caution": "Some of these results are doubtful; see the notes after them.", "quench_ps": 13.8, "partly_crystallised": false, "strongest_bragg_peak_of_the_cations": 0.363, "barriers_ev": {"electrons": 0.516, "holes": 1.644}, "r2scan_gap_at_one_k_point_ev": 1.417, "largest_force_left_ev_angstrom": 0.102, "structure_from_learned_potential": {"lattice_angstrom": [[9.228, 5.328, 0.0], [-9.228, 5.328, 0.0], [0.0, 0.0, 45.926]], "sites_fractional": [["Si", 0.0084, 0.5007, 0.5962], ["Si", 0.1657, 0.8335, 0.5978], ["Si", 0.9971, 0.9979, 0.5986], ["Si", 0.1651, 0.3308, 0.5951], ["Si", 0.3336, 0.6698, 0.5925], ["Si", 0.3321, 0.1633, 0.5992], ["Si", 0.5007, 0.5055, 0.5979], ["Si", 0.6634, 0.836, 0.5956], ["Si", 0.4985, 1.0, 0.5981], ["Si", 0.6712, 0.3355, 0.5993], ["Si", 0.8349, 0.668, 0.5971], ["Si", 0.8351, 0.1676, 0.5965], ["C", 0.1671, 0.6696, 0.5818], ["C", 0.3333, 0.9999, 0.5837], ["C", 0.1663, 0.1636, 0.5836], ["C", 0.3333, 0.4999, 0.5824], ["C", 0.4993, 0.8369, 0.5818], ["C", 0.5012, 0.3352, 0.5855], ["C", 0.667, 0.6683, 0.5832], ["C", 0.8333, 0.0003, 0.5828], ["C", 0.6661, 0.1671, 0.5841], ["C", 0.8369, 0.5005, 0.584], ["C", 0.9999, 0.8341, 0.5835], ["C", 0.0004, 0.3325, 0.5818], ["Si", 0.1667, 0.6675, 0.5413], ["Si", 0.3333, 0.0002, 0.5426], ["Si", 0.1665, 0.1653, 0.5424], ["Si", 0.3336, 0.5002, 0.5415], ["Si", 0.4996, 0.8343, 0.5412], ["Si", 0.5002, 0.3335, 0.5432], ["Si", 0.6669, 0.6667, 0.5421], ["Si", 0.8338, 0.0001, 0.542], ["Si", 0.6662, 0.1669, 0.5426], ["Si", 0.8337, 0.4998, 0.5425], ["Si", 0.0, 0.8338, 0.5424], ["Si", 0.9996, 0.3329, 0.5414], ["C", 0.1667, 0.5, 0.5283], ["C", 0.3333, 0.8333, 0.5283], ["C", 0.1667, 1.0, 0.5283], ["C", 0.3333, 0.3333, 0.5283], ["C", 0.5, 0.6667, 0.5283], ["C", 0.5, 0.1667, 0.5283], ["C", 0.6667, 0.5, 0.5283], ["C", 0.8333, 0.8333, 0.5283], ["C", 0.6667, 1.0, 0.5283], ["C", 0.8333, 0.3333, 0.5283], ["C", 0.0, 0.6667, 0.5283], ["C", 0.0, 0.1667, 0.5283], ["Si", 0.1667, 0.5, 0.4871], ["Si", 0.3333, 0.8333, 0.4871], ["Si", 0.1667, 1.0, 0.4871], ["Si", 0.3333, 0.3333, 0.4871], ["Si", 0.5, 0.6667, 0.4871], ["Si", 0.5, 0.1667, 0.4871], ["Si", 0.6667, 0.5, 0.4871], ["Si", 0.8333, 0.8333, 0.4871], ["Si", 0.6667, 1.0, 0.4871], ["Si", 0.8333, 0.3333, 0.4871], ["Si", 0.0, 0.6667, 0.4871], ["Si", 0.0, 0.1667, 0.4871], ["C", 0.1667, 0.6667, 0.4733], ["C", 0.3333, 0.0, 0.4733], ["C", 0.1667, 0.1667, 0.4733], ["C", 0.3333, 0.5, 0.4733], ["C", 0.5, 0.8333, 0.4733], ["C", 0.5, 0.3333, 0.4733], ["C", 0.6667, 0.6667, 0.4733], ["C", 0.8333, 0.0, 0.4733], ["C", 0.6667, 0.1667, 0.4733], ["C", 0.8333, 0.5, 0.4733], ["C", 0.0, 0.8333, 0.4733], ["C", 0.0, 0.3333, 0.4733], ["Si", 0.1667, 0.6667, 0.4322], ["Si", 0.3333, 0.0, 0.4322], ["Si", 0.1667, 0.1667, 0.4322], ["Si", 0.3333, 0.5, 0.4322], ["Si", 0.5, 0.8333, 0.4322], ["Si", 0.5, 0.3333, 0.4322], ["Si", 0.6667, 0.6667, 0.4322], ["Si", 0.8333, 0.0, 0.4322], ["Si", 0.6667, 0.1667, 0.4322], ["Si", 0.8333, 0.5, 0.4322], ["Si", 0.0, 0.8333, 0.4322], ["Si", 0.0, 0.3333, 0.4322], ["C", 1.0, 0.5, 0.4186], ["C", 0.1667, 0.8333, 0.4186], ["C", 0.0, 0.0, 0.4186], ["C", 0.1667, 0.3333, 0.4186], ["C", 0.3333, 0.6667, 0.4186], ["C", 0.3333, 0.1667, 0.4186], ["C", 0.5, 0.5, 0.4186], ["C", 0.6667, 0.8333, 0.4186], ["C", 0.5, 1.0, 0.4186], ["C", 0.6667, 0.3333, 0.4186], ["C", 0.8333, 0.6667, 0.4186], ["C", 0.8333, 0.1667, 0.4186], ["Si", 1.0, 0.5, 0.3774], ["Si", 0.1667, 0.8333, 0.3774], ["Si", 0.0, 0.0, 0.3774], ["Si", 0.1667, 0.3333, 0.3774], ["Si", 0.3333, 0.6667, 0.3774], ["Si", 0.3333, 0.1667, 0.3774], ["Si", 0.5, 0.5, 0.3774], ["Si", 0.6667, 0.8333, 0.3774], ["Si", 0.5, 1.0, 0.3774], ["Si", 0.6667, 0.3333, 0.3774], ["Si", 0.8333, 0.6667, 0.3774], ["Si", 0.8333, 0.1667, 0.3774], ["C", 0.1667, 0.6667, 0.3637], ["C", 0.3333, 0.0, 0.3637], ["C", 0.1667, 0.1667, 0.3637], ["C", 0.3333, 0.5, 0.3637], ["C", 0.5, 0.8333, 0.3637], ["C", 0.5, 0.3333, 0.3637], ["C", 0.6667, 0.6667, 0.3637], ["C", 0.8333, 0.0, 0.3637], ["C", 0.6667, 0.1667, 0.3637], ["C", 0.8333, 0.5, 0.3637], ["C", 0.0, 0.8333, 0.3637], ["C", 0.0, 0.3333, 0.3637], ["H", 0.1667, 0.6667, 0.3404], ["H", 0.3333, 0.0, 0.3404], ["H", 0.1667, 0.1667, 0.3404], ["H", 0.3333, 0.5, 0.3404], ["H", 0.5, 0.8333, 0.3404], ["H", 0.5, 0.3333, 0.3404], ["H", 0.6667, 0.6667, 0.3404], ["H", 0.8333, 0.0, 0.3404], ["H", 0.6667, 0.1667, 0.3404], ["H", 0.8333, 0.5, 0.3404], ["H", 0.0, 0.8333, 0.3404], ["H", 0.0, 0.3333, 0.3404], ["Si", 0.9978, 0.5023, 0.9975], ["Si", 0.1655, 0.8354, 0.9985], ["Si", 0.0002, 0.9984, 0.9995], ["Si", 0.1654, 0.3342, 0.9979], ["Si", 0.3334, 0.6696, 0.9989], ["Si", 0.3285, 0.1648, 0.0074], ["Si", 0.4958, 0.4981, 0.9984], ["Si", 0.6655, 0.8359, 0.9976], ["Si", 0.499, 0.005, 0.0007], ["Si", 0.6631, 0.3336, 0.0004], ["Si", 0.8308, 0.6676, 0.9993], ["Si", 0.8312, 0.1684, 0.9989], ["C", 0.165, 0.6677, 0.0125], ["C", 0.3302, 0.998, 0.0151], ["C", 0.1623, 0.1681, 0.0143], ["C", 0.3316, 0.5006, 0.0127], ["C", 0.5, 0.8363, 0.0129], ["C", 0.4978, 0.3346, 0.0146], ["C", 0.6627, 0.6666, 0.0124], ["C", 0.8327, 0.0008, 0.0126], ["C", 0.6664, 0.1693, 0.0141], ["C", 0.8315, 0.5005, 0.0129], ["C", 0.9987, 0.8326, 0.0136], ["C", 0.9993, 0.3357, 0.0123], ["Si", 0.1659, 0.6664, 0.054], ["Si", 0.3325, 0.9988, 0.0558], ["Si", 0.1654, 0.1671, 0.0555], ["Si", 0.333, 0.5004, 0.0541], ["Si", 0.5004, 0.8336, 0.0543], ["Si", 0.5, 0.3341, 0.0556], ["Si", 0.6658, 0.667, 0.054], ["Si", 0.8328, 0.9997, 0.0541], ["Si", 0.6673, 0.1672, 0.0549], ["Si", 0.8337, 0.5002, 0.0543], ["Si", 0.9995, 0.8328, 0.0545], ["Si", 0.0001, 0.3342, 0.0539], ["C", 0.1667, 0.5, 0.0684], ["C", 0.3333, 0.8333, 0.0684], ["C", 0.1667, 1.0, 0.0684], ["C", 0.3333, 0.3333, 0.0684], ["C", 0.5, 0.6667, 0.0684], ["C", 0.5, 0.1667, 0.0684], ["C", 0.6667, 0.5, 0.0684], ["C", 0.8333, 0.8333, 0.0684], ["C", 0.6667, 1.0, 0.0684], ["C", 0.8333, 0.3333, 0.0684], ["C", 0.0, 0.6667, 0.0684], ["C", 0.0, 0.1667, 0.0684], ["Si", 0.1667, 0.5, 0.1096], ["Si", 0.3333, 0.8333, 0.1096], ["Si", 0.1667, 1.0, 0.1096], ["Si", 0.3333, 0.3333, 0.1096], ["Si", 0.5, 0.6667, 0.1096], ["Si", 0.5, 0.1667, 0.1096], ["Si", 0.6667, 0.5, 0.1096], ["Si", 0.8333, 0.8333, 0.1096], ["Si", 0.6667, 1.0, 0.1096], ["Si", 0.8333, 0.3333, 0.1096], ["Si", 0.0, 0.6667, 0.1096], ["Si", 0.0, 0.1667, 0.1096], ["C", 0.1667, 0.6667, 0.1234], ["C", 0.3333, 0.0, 0.1234], ["C", 0.1667, 0.1667, 0.1234], ["C", 0.3333, 0.5, 0.1234], ["C", 0.5, 0.8333, 0.1234], ["C", 0.5, 0.3333, 0.1234], ["C", 0.6667, 0.6667, 0.1234], ["C", 0.8333, 0.0, 0.1234], ["C", 0.6667, 0.1667, 0.1234], ["C", 0.8333, 0.5, 0.1234], ["C", 0.0, 0.8333, 0.1234], ["C", 0.0, 0.3333, 0.1234], ["Si", 0.1667, 0.6667, 0.1645], ["Si", 0.3333, 0.0, 0.1645], ["Si", 0.1667, 0.1667, 0.1645], ["Si", 0.3333, 0.5, 0.1645], ["Si", 0.5, 0.8333, 0.1645], ["Si", 0.5, 0.3333, 0.1645], ["Si", 0.6667, 0.6667, 0.1645], ["Si", 0.8333, 0.0, 0.1645], ["Si", 0.6667, 0.1667, 0.1645], ["Si", 0.8333, 0.5, 0.1645], ["Si", 0.0, 0.8333, 0.1645], ["Si", 0.0, 0.3333, 0.1645], ["C", 1.0, 0.5, 0.1781], ["C", 0.1667, 0.8333, 0.1781], ["C", 0.0, 0.0, 0.1781], ["C", 0.1667, 0.3333, 0.1781], ["C", 0.3333, 0.6667, 0.1781], ["C", 0.3333, 0.1667, 0.1781], ["C", 0.5, 0.5, 0.1781], ["C", 0.6667, 0.8333, 0.1781], ["C", 0.5, 1.0, 0.1781], ["C", 0.6667, 0.3333, 0.1781], ["C", 0.8333, 0.6667, 0.1781], ["C", 0.8333, 0.1667, 0.1781], ["Si", 1.0, 0.5, 0.2193], ["Si", 0.1667, 0.8333, 0.2193], ["Si", 0.0, 0.0, 0.2193], ["Si", 0.1667, 0.3333, 0.2193], ["Si", 0.3333, 0.6667, 0.2193], ["Si", 0.3333, 0.1667, 0.2193], ["Si", 0.5, 0.5, 0.2193], ["Si", 0.6667, 0.8333, 0.2193], ["Si", 0.5, 1.0, 0.2193], ["Si", 0.6667, 0.3333, 0.2193], ["Si", 0.8333, 0.6667, 0.2193], ["Si", 0.8333, 0.1667, 0.2193], ["C", 0.1667, 0.6667, 0.233], ["C", 0.3333, 0.0, 0.233], ["C", 0.1667, 0.1667, 0.233], ["C", 0.3333, 0.5, 0.233], ["C", 0.5, 0.8333, 0.233], ["C", 0.5, 0.3333, 0.233], ["C", 0.6667, 0.6667, 0.233], ["C", 0.8333, 0.0, 0.233], ["C", 0.6667, 0.1667, 0.233], ["C", 0.8333, 0.5, 0.233], ["C", 0.0, 0.8333, 0.233], ["C", 0.0, 0.3333, 0.233], ["H", 0.1667, 0.6667, 0.2563], ["H", 0.3333, 0.0, 0.2563], ["H", 0.1667, 0.1667, 0.2563], ["H", 0.3333, 0.5, 0.2563], ["H", 0.5, 0.8333, 0.2563], ["H", 0.5, 0.3333, 0.2563], ["H", 0.6667, 0.6667, 0.2563], ["H", 0.8333, 0.0, 0.2563], ["H", 0.6667, 0.1667, 0.2563], ["H", 0.8333, 0.5, 0.2563], ["H", 0.0, 0.8333, 0.2563], ["H", 0.0, 0.3333, 0.2563], ["O", 0.4888, 0.1399, 0.7807], ["O", 0.8865, 0.8411, 0.9085], ["O", 0.1649, 0.8266, 0.6328], ["Y", 0.2259, 0.2883, 0.7333], ["O", 0.7629, 0.7821, 0.7444], ["O", 0.2412, 0.7101, 0.6832], ["O", 0.7072, 0.5483, 0.689], ["La", 0.4663, 0.3408, 0.6682], ["O", 0.3314, 0.1522, 0.6346], ["O", 0.9948, 0.5059, 0.9614], ["O", 0.0762, 0.8932, 0.7799], ["O", 0.3501, 0.5949, 0.9001], ["Y", 0.3758, 0.7284, 0.7215], ["La", 0.7314, 0.7698, 0.6646], ["O", 0.9037, 0.3264, 0.6877], ["O", 0.7383, 0.2214, 0.7441], ["O", 0.0179, 0.092, 0.7404], ["O", 0.3371, 0.6729, 0.9634], ["O", 0.5245, 0.7838, 0.8275], ["O", 0.924, 0.1031, 0.8429], ["O", 0.2097, 0.7022, 0.805], ["O", 0.7064, 0.2691, 0.8537], ["O", 0.8439, 0.1736, 0.6317], ["O", 0.5314, 0.9569, 0.7065], ["La", 0.9039, 0.0548, 0.9299], ["Y", 0.9618, 0.4158, 0.735], ["O", 0.8302, 0.6694, 0.964], ["O", 0.2017, 0.4861, 0.7386], ["O", 0.0402, 0.5084, 0.6309], ["O", 0.6657, 0.8401, 0.9618], ["O", 0.1699, 0.7028, 0.9093], ["Y", 0.0126, 0.1761, 0.6625], ["La", 0.2833, 0.5499, 0.6572], ["O", 0.4974, 0.9944, 0.6339], ["O", 0.2115, 0.4587, 0.843], ["O", 0.8329, 0.6676, 0.6325], ["Y", 0.4886, 0.1302, 0.73], ["La", 0.4575, 0.8754, 0.9287], ["Y", 0.4734, 0.3376, 0.792], ["Y", 0.3829, 0.4512, 0.8703], ["O", 0.9852, 0.9966, 0.634], ["Y", 0.3168, 0.9445, 0.667], ["O", 0.8123, 0.0067, 0.6843], ["O", 0.7983, 0.5271, 0.9078], ["La", 0.0296, 0.8683, 0.7328], ["O", 0.9849, 0.5659, 0.8469], ["O", 0.4891, 0.0212, 0.966], ["O", 0.1658, 0.3341, 0.6302], ["La", 0.4023, 0.2231, 0.9431], ["O", 0.9662, 0.6178, 0.7403], ["O", 0.174, 0.8492, 0.9635], ["O", 0.4994, 0.5431, 0.7745], ["O", 0.1687, 0.3294, 0.9625], ["La", 0.0138, 0.0625, 0.7979], ["O", 0.7205, 0.4428, 0.7982], ["Y", 0.6806, 0.1188, 0.6667], ["O", 0.3633, 0.9497, 0.852], ["Y", 0.1765, 0.5029, 0.9332], ["La", 0.7486, 0.5241, 0.8548], ["O", 0.3615, 0.2727, 0.8975], ["O", 0.2264, 0.3165, 0.6855], ["O", 0.6121, 0.6168, 0.8764], ["O", 0.524, 0.1774, 0.6831], ["O", 0.9895, 0.3166, 0.9069], ["La", 0.9691, 0.6451, 0.7954], ["La", 0.2512, 0.5127, 0.7918], ["Y", 0.6048, 0.5651, 0.7293], ["O", 0.7767, 0.0146, 0.7859], ["La", 0.9612, 0.3221, 0.8579], ["La", 0.8915, 0.5215, 0.6646], ["Y", 0.4721, 0.1689, 0.8685], ["La", 0.6555, 0.6537, 0.9281], ["O", 0.2588, 0.9905, 0.7121], ["O", 0.81, 0.7591, 0.8214], ["O", 0.6415, 0.3285, 0.9653], ["Y", 0.6487, 0.7635, 0.7903], ["O", 0.2342, 0.2759, 0.7841], ["O", 0.4931, 0.5209, 0.6334], ["O", 0.0182, 0.0052, 0.9647], ["O", 0.4738, 0.3466, 0.8395], ["O", 0.6713, 0.9392, 0.9037], ["La", 0.7298, 0.8676, 0.8607], ["La", 0.7758, 0.3165, 0.9277], ["O", 0.6849, 0.3411, 0.6351], ["O", 0.4903, 0.4755, 0.963], ["La", 0.4181, 0.9098, 0.8036], ["O", 0.4902, 0.6356, 0.6982], ["O", 0.8241, 0.1709, 0.9635], ["Y", 0.0013, 0.7319, 0.9305], ["O", 0.9823, 0.4048, 0.7848], ["O", 0.4793, 0.8064, 0.7637], ["La", 0.2331, 0.693, 0.8625], ["O", 0.4531, 0.3228, 0.7318], ["La", 0.7447, 0.2375, 0.7959], ["O", 0.6426, 0.8385, 0.6302], ["O", 0.5239, 0.1424, 0.913], ["La", 0.7516, 0.0033, 0.7342]]}, "structure_after_r2scan": {"lattice_angstrom": [[9.228, 5.328, 0.0], [-9.228, 5.328, 0.0], [0.0, 0.0, 45.926]], "sites_fractional": [["Si", 0.0073, 0.4995, 0.5965], ["Si", 0.1646, 0.8335, 0.5972], ["Si", 0.9974, 0.9955, 0.5981], ["Si", 0.163, 0.3277, 0.5956], ["Si", 0.3328, 0.6677, 0.5878], ["Si", 0.332, 0.1627, 0.5986], ["Si", 0.5021, 0.5028, 0.599], ["Si", 0.666, 0.8366, 0.5972], ["Si", 0.4958, 0.9993, 0.5974], ["Si", 0.6658, 0.334, 0.5968], ["Si", 0.8372, 0.663, 0.5973], ["Si", 0.8357, 0.1689, 0.5979], ["C", 0.167, 0.6687, 0.5819], ["C", 0.3322, 0.999, 0.5832], ["C", 0.1661, 0.1627, 0.5836], ["C", 0.3334, 0.4992, 0.5836], ["C", 0.5, 0.8349, 0.5825], ["C", 0.4977, 0.3341, 0.5841], ["C", 0.6682, 0.6681, 0.5846], ["C", 0.833, 0.0009, 0.5836], ["C", 0.6655, 0.165, 0.5842], ["C", 0.8368, 0.4977, 0.5831], ["C", 0.9991, 0.8317, 0.5831], ["C", 0.0001, 0.3317, 0.5823], ["Si", 0.1659, 0.6672, 0.5407], ["Si", 0.3331, 0.0005, 0.5423], ["Si", 0.1661, 0.1649, 0.5425], ["Si", 0.3335, 0.4991, 0.5412], ["Si", 0.5007, 0.8346, 0.5409], ["Si", 0.4995, 0.3335, 0.5427], ["Si", 0.6677, 0.6669, 0.5428], ["Si", 0.8338, 0.0002, 0.5425], ["Si", 0.6664, 0.1665, 0.5426], ["Si", 0.8339, 0.4992, 0.5422], ["Si", 0.9998, 0.8336, 0.5423], ["Si", 0.9987, 0.332, 0.5418], ["C", 0.1667, 0.5, 0.5283], ["C", 0.3333, 0.8333, 0.5283], ["C", 0.1667, 1.0, 0.5283], ["C", 0.3333, 0.3333, 0.5283], ["C", 0.5, 0.6667, 0.5283], ["C", 0.5, 0.1667, 0.5283], ["C", 0.6667, 0.5, 0.5283], ["C", 0.8333, 0.8333, 0.5283], ["C", 0.6667, 1.0, 0.5283], ["C", 0.8333, 0.3333, 0.5283], ["C", 0.0, 0.6667, 0.5283], ["C", 0.0, 0.1667, 0.5283], ["Si", 0.1667, 0.5, 0.4871], ["Si", 0.3333, 0.8333, 0.4871], ["Si", 0.1667, 1.0, 0.4871], ["Si", 0.3333, 0.3333, 0.4871], ["Si", 0.5, 0.6667, 0.4871], ["Si", 0.5, 0.1667, 0.4871], ["Si", 0.6667, 0.5, 0.4871], ["Si", 0.8333, 0.8333, 0.4871], ["Si", 0.6667, 1.0, 0.4871], ["Si", 0.8333, 0.3333, 0.4871], ["Si", 0.0, 0.6667, 0.4871], ["Si", 0.0, 0.1667, 0.4871], ["C", 0.1667, 0.6667, 0.4733], ["C", 0.3333, 0.0, 0.4733], ["C", 0.1667, 0.1667, 0.4733], ["C", 0.3333, 0.5, 0.4733], ["C", 0.5, 0.8333, 0.4733], ["C", 0.5, 0.3333, 0.4733], ["C", 0.6667, 0.6667, 0.4733], ["C", 0.8333, 0.0, 0.4733], ["C", 0.6667, 0.1667, 0.4733], ["C", 0.8333, 0.5, 0.4733], ["C", 0.0, 0.8333, 0.4733], ["C", 0.0, 0.3333, 0.4733], ["Si", 0.1667, 0.6667, 0.4322], ["Si", 0.3333, 0.0, 0.4322], ["Si", 0.1667, 0.1667, 0.4322], ["Si", 0.3333, 0.5, 0.4322], ["Si", 0.5, 0.8333, 0.4322], ["Si", 0.5, 0.3333, 0.4322], ["Si", 0.6667, 0.6667, 0.4322], ["Si", 0.8333, 0.0, 0.4322], ["Si", 0.6667, 0.1667, 0.4322], ["Si", 0.8333, 0.5, 0.4322], ["Si", 0.0, 0.8333, 0.4322], ["Si", 0.0, 0.3333, 0.4322], ["C", 1.0, 0.5, 0.4186], ["C", 0.1667, 0.8333, 0.4186], ["C", 0.0, 0.0, 0.4186], ["C", 0.1667, 0.3333, 0.4186], ["C", 0.3333, 0.6667, 0.4186], ["C", 0.3333, 0.1667, 0.4186], ["C", 0.5, 0.5, 0.4186], ["C", 0.6667, 0.8333, 0.4186], ["C", 0.5, 1.0, 0.4186], ["C", 0.6667, 0.3333, 0.4186], ["C", 0.8333, 0.6667, 0.4186], ["C", 0.8333, 0.1667, 0.4186], ["Si", 1.0, 0.5, 0.3774], ["Si", 0.1667, 0.8333, 0.3774], ["Si", 0.0, 0.0, 0.3774], ["Si", 0.1667, 0.3333, 0.3774], ["Si", 0.3333, 0.6667, 0.3774], ["Si", 0.3333, 0.1667, 0.3774], ["Si", 0.5, 0.5, 0.3774], ["Si", 0.6667, 0.8333, 0.3774], ["Si", 0.5, 1.0, 0.3774], ["Si", 0.6667, 0.3333, 0.3774], ["Si", 0.8333, 0.6667, 0.3774], ["Si", 0.8333, 0.1667, 0.3774], ["C", 0.1667, 0.6667, 0.3637], ["C", 0.3333, 0.0, 0.3637], ["C", 0.1667, 0.1667, 0.3637], ["C", 0.3333, 0.5, 0.3637], ["C", 0.5, 0.8333, 0.3637], ["C", 0.5, 0.3333, 0.3637], ["C", 0.6667, 0.6667, 0.3637], ["C", 0.8333, 0.0, 0.3637], ["C", 0.6667, 0.1667, 0.3637], ["C", 0.8333, 0.5, 0.3637], ["C", 0.0, 0.8333, 0.3637], ["C", 0.0, 0.3333, 0.3637], ["H", 0.1667, 0.6667, 0.3404], ["H", 0.3333, 0.0, 0.3404], ["H", 0.1667, 0.1667, 0.3404], ["H", 0.3333, 0.5, 0.3404], ["H", 0.5, 0.8333, 0.3404], ["H", 0.5, 0.3333, 0.3404], ["H", 0.6667, 0.6667, 0.3404], ["H", 0.8333, 0.0, 0.3404], ["H", 0.6667, 0.1667, 0.3404], ["H", 0.8333, 0.5, 0.3404], ["H", 0.0, 0.8333, 0.3404], ["H", 0.0, 0.3333, 0.3404], ["Si", 0.001, 0.5016, 0.9974], ["Si", 0.1666, 0.8351, 0.9988], ["Si", 0.0027, 0.9975, 0.0002], ["Si", 0.1674, 0.3344, 0.9985], ["Si", 0.3354, 0.6689, 0.9994], ["Si", 0.331, 0.1657, 0.0112], ["Si", 0.4974, 0.4977, 0.9982], ["Si", 0.6673, 0.8339, 0.998], ["Si", 0.5012, 0.0036, 0.0011], ["Si", 0.6672, 0.3323, 1.0], ["Si", 0.8341, 0.6675, 0.9994], ["Si", 0.8332, 0.1666, 0.9989], ["C", 0.167, 0.6677, 0.0125], ["C", 0.332, 0.9989, 0.0151], ["C", 0.1653, 0.1681, 0.0146], ["C", 0.3337, 0.5002, 0.013], ["C", 0.5018, 0.8356, 0.0132], ["C", 0.5003, 0.3335, 0.0141], ["C", 0.665, 0.6654, 0.0124], ["C", 0.8347, 0.9999, 0.0126], ["C", 0.6687, 0.1681, 0.0141], ["C", 0.8338, 0.4998, 0.0126], ["C", 0.0004, 0.8319, 0.014], ["C", 0.0005, 0.3345, 0.0123], ["Si", 0.1657, 0.6661, 0.0539], ["Si", 0.3326, 0.9983, 0.0562], ["Si", 0.1652, 0.1671, 0.056], ["Si", 0.3334, 0.5006, 0.0541], ["Si", 0.501, 0.8336, 0.0543], ["Si", 0.5011, 0.3345, 0.0559], ["Si", 0.666, 0.6669, 0.0539], ["Si", 0.8328, 0.9992, 0.054], ["Si", 0.6681, 0.1671, 0.0547], ["Si", 0.8343, 0.4998, 0.054], ["Si", 0.9993, 0.8321, 0.0546], ["Si", 0.0002, 0.3343, 0.0538], ["C", 0.1667, 0.5, 0.0684], ["C", 0.3333, 0.8333, 0.0684], ["C", 0.1667, 1.0, 0.0684], ["C", 0.3333, 0.3333, 0.0684], ["C", 0.5, 0.6667, 0.0684], ["C", 0.5, 0.1667, 0.0684], ["C", 0.6667, 0.5, 0.0684], ["C", 0.8333, 0.8333, 0.0684], ["C", 0.6667, 1.0, 0.0684], ["C", 0.8333, 0.3333, 0.0684], ["C", 0.0, 0.6667, 0.0684], ["C", 0.0, 0.1667, 0.0684], ["Si", 0.1667, 0.5, 0.1096], ["Si", 0.3333, 0.8333, 0.1096], ["Si", 0.1667, 1.0, 0.1096], ["Si", 0.3333, 0.3333, 0.1096], ["Si", 0.5, 0.6667, 0.1096], ["Si", 0.5, 0.1667, 0.1096], ["Si", 0.6667, 0.5, 0.1096], ["Si", 0.8333, 0.8333, 0.1096], ["Si", 0.6667, 1.0, 0.1096], ["Si", 0.8333, 0.3333, 0.1096], ["Si", 0.0, 0.6667, 0.1096], ["Si", 0.0, 0.1667, 0.1096], ["C", 0.1667, 0.6667, 0.1234], ["C", 0.3333, 0.0, 0.1234], ["C", 0.1667, 0.1667, 0.1234], ["C", 0.3333, 0.5, 0.1234], ["C", 0.5, 0.8333, 0.1234], ["C", 0.5, 0.3333, 0.1234], ["C", 0.6667, 0.6667, 0.1234], ["C", 0.8333, 0.0, 0.1234], ["C", 0.6667, 0.1667, 0.1234], ["C", 0.8333, 0.5, 0.1234], ["C", 0.0, 0.8333, 0.1234], ["C", 0.0, 0.3333, 0.1234], ["Si", 0.1667, 0.6667, 0.1645], ["Si", 0.3333, 0.0, 0.1645], ["Si", 0.1667, 0.1667, 0.1645], ["Si", 0.3333, 0.5, 0.1645], ["Si", 0.5, 0.8333, 0.1645], ["Si", 0.5, 0.3333, 0.1645], ["Si", 0.6667, 0.6667, 0.1645], ["Si", 0.8333, 0.0, 0.1645], ["Si", 0.6667, 0.1667, 0.1645], ["Si", 0.8333, 0.5, 0.1645], ["Si", 0.0, 0.8333, 0.1645], ["Si", 0.0, 0.3333, 0.1645], ["C", 1.0, 0.5, 0.1781], ["C", 0.1667, 0.8333, 0.1781], ["C", 0.0, 0.0, 0.1781], ["C", 0.1667, 0.3333, 0.1781], ["C", 0.3333, 0.6667, 0.1781], ["C", 0.3333, 0.1667, 0.1781], ["C", 0.5, 0.5, 0.1781], ["C", 0.6667, 0.8333, 0.1781], ["C", 0.5, 1.0, 0.1781], ["C", 0.6667, 0.3333, 0.1781], ["C", 0.8333, 0.6667, 0.1781], ["C", 0.8333, 0.1667, 0.1781], ["Si", 1.0, 0.5, 0.2193], ["Si", 0.1667, 0.8333, 0.2193], ["Si", 0.0, 0.0, 0.2193], ["Si", 0.1667, 0.3333, 0.2193], ["Si", 0.3333, 0.6667, 0.2193], ["Si", 0.3333, 0.1667, 0.2193], ["Si", 0.5, 0.5, 0.2193], ["Si", 0.6667, 0.8333, 0.2193], ["Si", 0.5, 1.0, 0.2193], ["Si", 0.6667, 0.3333, 0.2193], ["Si", 0.8333, 0.6667, 0.2193], ["Si", 0.8333, 0.1667, 0.2193], ["C", 0.1667, 0.6667, 0.233], ["C", 0.3333, 0.0, 0.233], ["C", 0.1667, 0.1667, 0.233], ["C", 0.3333, 0.5, 0.233], ["C", 0.5, 0.8333, 0.233], ["C", 0.5, 0.3333, 0.233], ["C", 0.6667, 0.6667, 0.233], ["C", 0.8333, 0.0, 0.233], ["C", 0.6667, 0.1667, 0.233], ["C", 0.8333, 0.5, 0.233], ["C", 0.0, 0.8333, 0.233], ["C", 0.0, 0.3333, 0.233], ["H", 0.1667, 0.6667, 0.2563], ["H", 0.3333, 0.0, 0.2563], ["H", 0.1667, 0.1667, 0.2563], ["H", 0.3333, 0.5, 0.2563], ["H", 0.5, 0.8333, 0.2563], ["H", 0.5, 0.3333, 0.2563], ["H", 0.6667, 0.6667, 0.2563], ["H", 0.8333, 0.0, 0.2563], ["H", 0.6667, 0.1667, 0.2563], ["H", 0.8333, 0.5, 0.2563], ["H", 0.0, 0.8333, 0.2563], ["H", 0.0, 0.3333, 0.2563], ["O", 0.5402, 0.1399, 0.7784], ["O", 0.911, 0.8435, 0.908], ["O", 0.1614, 0.8234, 0.6321], ["Y", 0.2635, 0.2724, 0.7333], ["O", 0.8094, 0.7774, 0.7463], ["O", 0.277, 0.7246, 0.685], ["O", 0.7432, 0.5518, 0.6904], ["La", 0.4811, 0.3241, 0.6676], ["O", 0.3341, 0.1503, 0.6342], ["O", 0.0032, 0.5057, 0.9612], ["O", 0.1206, 0.8943, 0.7798], ["O", 0.374, 0.5846, 0.902], ["Y", 0.4134, 0.7277, 0.7226], ["La", 0.7438, 0.7454, 0.6633], ["O", 0.0225, 0.37, 0.6872], ["O", 0.7968, 0.2284, 0.7421], ["O", 0.0505, 0.0838, 0.7405], ["O", 0.342, 0.6712, 0.9641], ["O", 0.5676, 0.7837, 0.8275], ["O", 0.9609, 0.1013, 0.8434], ["O", 0.2543, 0.7008, 0.8055], ["O", 0.7417, 0.2773, 0.8642], ["O", 0.8451, 0.1784, 0.6339], ["O", 0.5597, 0.9548, 0.708], ["La", 0.919, 0.0552, 0.9304], ["Y", 0.0212, 0.4267, 0.7352], ["O", 0.8403, 0.6725, 0.9641], ["O", 0.2544, 0.4846, 0.738], ["O", 0.0414, 0.5107, 0.6311], ["O", 0.6664, 0.8347, 0.9622], ["O", 0.1931, 0.7026, 0.9095], ["Y", 0.0318, 0.1646, 0.6636], ["La", 0.2532, 0.5149, 0.6647], ["O", 0.4866, 0.9846, 0.6332], ["O", 0.2466, 0.4582, 0.8438], ["O", 0.8399, 0.6502, 0.6325], ["Y", 0.5462, 0.1441, 0.7273], ["La", 0.4812, 0.871, 0.9301], ["Y", 0.5155, 0.3302, 0.793], ["Y", 0.4104, 0.4438, 0.8714], ["O", 0.9877, 0.9889, 0.6334], ["Y", 0.3087, 0.9272, 0.6654], ["O", 0.8325, 0.9909, 0.6843], ["O", 0.8177, 0.5289, 0.9093], ["La", 0.0699, 0.8634, 0.7331], ["O", 0.0206, 0.5638, 0.8475], ["O", 0.4861, 0.0158, 0.9666], ["O", 0.1639, 0.3269, 0.6307], ["La", 0.4082, 0.1964, 0.944], ["O", 0.0246, 0.6261, 0.7432], ["O", 0.1783, 0.8537, 0.9639], ["O", 0.5457, 0.5382, 0.7772], ["O", 0.1696, 0.3264, 0.9633], ["La", 0.0535, 0.0583, 0.7987], ["O", 0.7615, 0.4342, 0.8005], ["Y", 0.6664, 0.039, 0.6641], ["O", 0.4021, 0.949, 0.8509], ["Y", 0.1921, 0.501, 0.9337], ["La", 0.7801, 0.521, 0.8562], ["O", 0.3894, 0.2649, 0.899], ["O", 0.2527, 0.298, 0.6857], ["O", 0.6361, 0.6106, 0.8766], ["O", 0.6323, 0.2181, 0.6832], ["O", 0.0076, 0.3114, 0.9075], ["La", 0.0131, 0.6462, 0.7968], ["La", 0.2961, 0.5084, 0.7928], ["Y", 0.6396, 0.5653, 0.7306], ["O", 0.816, 0.0131, 0.7864], ["La", 0.9908, 0.3187, 0.8585], ["La", 0.8564, 0.444, 0.6643], ["Y", 0.5004, 0.1625, 0.8699], ["La", 0.6659, 0.6464, 0.9287], ["O", 0.3026, 0.0274, 0.708], ["O", 0.8555, 0.7596, 0.8229], ["O", 0.6471, 0.3244, 0.9647], ["Y", 0.6929, 0.7593, 0.792], ["O", 0.2753, 0.2688, 0.7841], ["O", 0.4953, 0.5119, 0.6348], ["O", 0.0282, 0.008, 0.9656], ["O", 0.506, 0.3386, 0.8405], ["O", 0.6914, 0.9289, 0.9041], ["La", 0.7717, 0.8654, 0.8624], ["La", 0.7897, 0.3135, 0.9266], ["O", 0.6628, 0.3393, 0.6319], ["O", 0.4941, 0.4736, 0.963], ["La", 0.4646, 0.9081, 0.8036], ["O", 0.5338, 0.6441, 0.7003], ["O", 0.8259, 0.1647, 0.9633], ["Y", 0.0154, 0.7258, 0.9305], ["O", 0.0322, 0.4046, 0.7845], ["O", 0.5268, 0.7999, 0.7638], ["La", 0.2666, 0.6925, 0.863], ["O", 0.4953, 0.3251, 0.7314], ["La", 0.794, 0.2372, 0.7928], ["O", 0.6493, 0.8476, 0.6324], ["O", 0.5338, 0.1221, 0.9144], ["La", 0.7888, 0.9924, 0.7352]]}, "definitions": "The barrier for holes is the channel's valence edge less the insulator's, and that for electrons is the insulator's conduction edge less the channel's. By our own rule, the glass's valence edge passes over one filled level for every 20 anions, which in oxides usually puts it 0.2 to 0.7 eV under the highest, and with nitrogen can put it further. Its conduction edge passes over up to as many empty levels that are spread over fewer than ten atoms.", "notes_on_the_results": {"caveats": ["Half or more of this design's stacks partly crystallised, so its mean barriers aren't those of a wholly amorphous insulator."]}, "run_times": ["r²SCAN and HSE06 on the channel's crystal (8 atoms): 8 s on 16 vCPUs (Intel Xeon).", "melt, quench and vibrations of the glass with PET-MAD, 6 runs (95 atoms): 1,026 to 1,241 s each on 4 vCPUs (AMD EPYC, Intel Xeon).", "r²SCAN relaxation of the glass in the DFT code, 6 runs (95 atoms): 117 to 526 s each on 16 vCPUs (AMD EPYC).", "levels of the glass in the DFT code, once with HSE06 and twice with dielectric-dependent PBE0, 6 runs (95 atoms): 269 to 451 s each on 16 vCPUs (AMD EPYC).", "melt and quench of the insulator on the channel with PET-MAD, 10 runs (265 atoms): 1,168 to 1,535 s each on 16 vCPUs (AMD EPYC).", "r²SCAN relaxation of the stack in the DFT code, 10 runs (361 atoms): 256 to 738 s each on 16 vCPUs (AMD EPYC, Intel Xeon)."]}